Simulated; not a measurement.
{"formula": "ScIn2AlO6", "space_group": "R3", "property": "dielectric response", "method": {"name": "r²SCAN perturbation theory, at 0 K", "program": "dft", "known_error": "In our tests against measurements, in r²SCAN, electronic permittivities under 5, in transition metals' compounds, were typically 10% off (4 crystals), and static ones under 20 were 4% off (85, mostly measured at room temperature)."}, "notes": ["The indices and the reflectance, at normal incidence, hold well below the gap and above the vibrations, and the polarisability is by Clausius and Mossotti's relation. A single permittivity is a mean over directions, and the single index and the reflectance follow from the mean electronic permittivity. The principal indices are listed lowest first, and the birefringence is their spread.", "Tensors have x along a and y in the plane of a and b, and a Born tensor is that of the atom at its site's listed position, with a row for each direction of the field. An element's sites are numbered in the structure's order.", "The listed frequencies are harmonic, at Γ and transverse, with each degenerate set given once. Stability away from Γ wasn't calculated.", "The static permittivity is for a cell that keeps its shape, so it leaves out any part from a piezoelectric strain.", "The remaining notes are on the crystal's structure and ground state.", "The gap in r²SCAN is typically 20 to 30% too narrow, by our tests."], "structure": {"cell": {"a": 5.272, "c": 13.995}, "sites": [["Sc", "3a", 0, 0, 0], ["In", "3a", 0, 0, 0.2148], ["In", "3a", 0, 0, 0.7201], ["Al", "3a", 0, 0, 0.5057], ["O", "9b", 0.0264, 0.7275, 0.5977], ["O", "9b", 0.0462, 0.3337, 0.1044]], "relaxed_in": "r²SCAN", "starting_structure": "a calculated one from the Alexandria database"}, "values": {"static_permittivity": 14.2, "electronic_permittivity": 4.14, "ionic_permittivity": 10.0, "refractive_index": 2.03, "principal_refractive_indices": [1.99, 2.055, 2.055], "birefringence": 0.065, "reflectance_below_the_gap": 0.116, "electronic_polarisability_Å3_per_formula_unit": 13.7, "static_permittivity_tensor": [[13.1, 0, 0], [0, 13.1, 0], [0, 0, 16.4]], "electronic_permittivity_tensor": [[4.22, 0, 0], [0, 4.22, 0], [0, 0, 3.96]], "born_charges_e": [{"site": "Sc", "mean": 3.76, "tensor": [[3.88, -0.24, 0], [0.24, 3.88, 0], [0, 0, 3.53]]}, {"site": "In1", "mean": 3.36, "tensor": [[3.34, -0.07, 0], [0.07, 3.34, 0], [0, 0, 3.38]]}, {"site": "In2", "mean": 3.33, "tensor": [[3.42, 0.21, 0], [-0.21, 3.42, 0], [0, 0, 3.17]]}, {"site": "Al", "mean": 3.27, "tensor": [[3.28, 0.05, 0], [-0.05, 3.28, 0], [0, 0, 3.26]]}, {"site": "O1", "mean": -2.32, "tensor": [[-2.63, 0.15, -0.51], [0.13, -2.13, -0.15], [-0.61, -0.22, -2.21]]}, {"site": "O2", "mean": -2.25, "tensor": [[-2.14, 0.15, -0.23], [0.15, -2.38, -0.35], [-0.31, -0.34, -2.23]]}], "infrared_active_frequencies_cm-1": [148, 183, 209, 249, 280, 304, 313, 372, 412, 417, 421, 476, 485, 520, 524, 588, 614, 671], "permittivity_that_each_adds": [0.03, 0.07, 1.42, 0.52, 0.46, 1.87, 1.41, 0.07, 0.04, 1.97, 0.28, 1.26, 0.37, 0.11, 0.12, 0.0, 0.02, 0.0], "other_optical_frequencies_cm-1": [], "highest_polar_longitudinal_frequency_cm-1": 706}, "ground_state": {"method": "r²SCAN", "program": "dft", "energy_above_hull_meV_per_atom": 64, "magnetic_order": "none"}, "notes_on_the_results": {"notes": ["Of the 10.0 that the ions add to the mean permittivity, 1.97 comes from the vibration at 417 cm⁻¹ (kinetic energy 75% O and 14% Al), 1.87 from that at 304 cm⁻¹ (53% Sc and 40% O) and 1.42 from that at 209 cm⁻¹ (41% In, 37% O and 13% Sc). The polar vibrations' mean frequency, weighted by what each adds and taken over inverse squares, is 308 cm⁻¹.", "The lowest optical vibration's kinetic energy is 89% In, and the highest one's 99% O."]}, "run_times": {"this_property": ["r²SCAN DFPT Γ-point phonons, permittivity and Born charges with their ground state (10 atoms, 98 k-points, further k-points of its own for the field's response): 29 s on 16 vCPUs (Intel Xeon)."]}}